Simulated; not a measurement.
{"formula": "MnCuAl2", "space_group": "P4/mmm", "property": "relaxed structure and formation energy", "method": {"name": "r²SCAN", "program": "dft", "known_error": "On magnetic metals in our tests, it missed measured formation enthalpies by 0.08 eV per atom and volumes by 2% on average. Its competing phases and elements may have used one too. Put on one zero, their energies agreed within 0.13 meV per atom in nine of ten, but about one magnetic run in fifty ended in another state."}, "notes": ["A learned potential took the relaxation's first steps, and DFT finished it. No distortion of lower symmetry was looked for, except any that an order of spins or orbitals brings, so the crystal may be unstable against one.", "The hull is built from a list of measured and predicted phases of these elements, in the same method. Most of those were relaxed by a learned potential and then loosely by DFT, which in a few left the potential's cell as it was.", "In our tests the cohesive energies of 22 transition metals missed by 0.4 eV per atom on average, and a compound carries its elements' errors in proportion.", "The states at the Fermi level are averaged over about 0.1 eV.", "The formation energy is relative to antiferromagnetic δ-Mn (lower in r²SCAN than its usual form), fcc Cu and fcc Al.", "Our list of phases has no other structure of this formula, so none was compared.", "The relaxed crystal is itself among the listed phases, one from the Materials Project.", "r²SCAN can give a metal moments that are too large, or that the real one lacks, and can choose the wrong order."], "values": {"formation_energy_eV_per_atom": -0.283, "energy_above_hull_meV_per_atom": 0, "cohesive_energy_eV_per_atom": 3.86, "band_gap_eV": 0.0, "states_at_fermi_level_per_eV_per_atom": 0.3, "unenhanced_sommerfeld_coefficient_mJ_per_K2_per_mol_of_atoms": 0.7, "density_g_per_cm3": 5.37, "volume_Å3_per_atom": 13.33, "magnetic_order": "antiferromagnetic", "kind_of_order_is_decided_in_this_method": true, "net_moment_μB_per_formula_unit": 0.0, "dimensions_of_bonding": 3, "is_polar": false, "nearest_neighbours_Å": {"Cu–Al": 2.57, "Mn–Al": 2.64}, "neighbours": {"Mn": "8 Al at 2.64 Å and 4 Mn at 2.81 Å [cuboctahedron]", "Cu": "8 Al at 2.57 Å and 4 Cu at 2.81 Å [cuboctahedron]", "Al": "4 Cu at 2.57 Å, 4 Mn at 2.64 Å and 4 Al at 2.81 Å [cuboctahedron]"}, "shortest_distances_of_other_pairs_Å": {"Mn–Cu": 3.37}, "lowest_mixture_of_other_formulas": [{"formula": "CuAl", "space_group": "C2/m", "share_of_atoms": 0.5, "formation_energy_eV_per_atom": -0.238, "structure_is_from": "the Materials Project"}, {"formula": "MnAl", "space_group": "P4/mmm", "share_of_atoms": 0.5, "formation_energy_eV_per_atom": -0.324, "structure_is_from": "the Materials Project"}], "energy_above_that_mixture_meV_per_atom": -2}, "structure": {"cell": {"a": 2.811, "c": 6.75}, "sites": [["Mn", "1a", 0, 0, 0], ["Cu", "1b", 0, 0, 0.5], ["Al", "2h", 0.5, 0.5, 0.2576]], "relaxed_in": "r²SCAN", "before_relaxation": {"source": "a calculated one from the Materials Project", "space_group": "P4/mmm", "cell": {"a": 2.807, "c": 6.683}, "sites": [["Mn", "1a", 0, 0, 0], ["Cu", "1b", 0, 0, 0.5], ["Al", "2h", 0.5, 0.5, 0.2484]]}}, "run_times": {"relaxation_and_ground_state": ["r²SCAN single point, 11 runs (spin-polarised): from 6 s (4 atoms, 784 k-points, light settings) to 23 s (16 atoms, 196 k-points, light settings) on 4 vCPUs, summing to 2.3 min.", "r²SCAN single point, 2 runs (spin-polarised): 13 s (16 atoms, 216 k-points, light settings) and 14 s (8 atoms, 1,944 k-points) on 16 vCPUs (AMD EPYC).", "r²SCAN relaxation (4 atoms, 726 k-points, spin-polarised, 7 steps): 17 s on 4 vCPUs (AMD EPYC).", "r²SCAN relaxation, 2 runs (spin-polarised, 5 steps): 7 s (8 atoms, 384 k-points) and 13 s (4 atoms, 3,888 k-points) on 16 vCPUs (AMD EPYC).", "r²SCAN single point with band energies (8 atoms, 1,944 k-points, bands at 213 k-points, spin-polarised): 11 s on 16 vCPUs (AMD EPYC).", "Together these used 26 vCPU-minutes."]}}